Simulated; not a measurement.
{"formula": "Sr2SnGe2", "space_group": "P4/mbm", "property": "optical response and colour of a metal", "method": {"name": "r²SCAN", "program": "dft", "known_error": "In our tests on 21 metals, its reflectance near 633 nm missed the measured one by 4 percentage points in the median, but by 19 to 28 in copper, TiN and AuAl₂, and in an earlier test by 38 in VN."}, "notes": ["The spectrum is that of independent particles, without local fields or spin–orbit coupling. The free electrons' damping isn't calculated, but taken as 0.1 eV. The transitions between bands are smeared by 0.1 eV, and their lifetimes, which would smooth peaks and dips, are left out.", "A reflectance is a flat surface's at normal incidence, and the colour is that of its mirror reflection in daylight. They and ε are means over polarisations. The film is free-standing and has that mean ε, and the sunlight is AM1.5G. The sphere is far smaller than the wavelength, and a value for a range is a mean over photon energy. The dip is the lowest clear local minimum from 390 to 750 nm, and its place is only rough.", "The lowest plasmon is taken as the first energy at which ε₁ rises through zero with an ε₂ under 2, or under 5 if that zero is sharp. The strongest peak of energy loss can lie far higher. Over 8 eV ε₁ often grazes zero, so the plasmon can be many eV wide, and another zero could have counted. Its energy hasn't been tested against measurement."], "caution": "The crystal's structure or ground state is in some doubt; see the notes after the results.", "structure": {"cell": {"a": 7.664, "c": 4.727}, "sites": [["Sr", "4g", 0.1797, 0.6797, 0], ["Sn", "2b", 0, 0, 0.5], ["Ge", "4h", 0.3845, 0.8845, 0.5]], "relaxed_in": "r²SCAN", "starting_structure": "a calculated one from the Alexandria database"}, "values": {"unscreened_plasma_energy_of_free_electrons_eV": 3.69, "least_unscreened_plasma_energy_over_polarisations_eV": 2.99, "polarisation_of_plasmon_and_onset": "across c", "lowest_plasmon_eV": 12.21, "interband_onset_eV": null, "reflectance_percent": {"450 nm": 51, "550 nm": 53, "633 nm": 51, "650 nm": 51}, "permittivity_at_633_nm": {"ε1": -0.33, "ε2": 20}, "dip_in_reflectance": {"wavelength_nm": 400, "reflectance_percent": 39}, "interband_ε2": {"0.5 eV": 48, "0.75 eV": 25, "1 eV": 16, "1.25 eV": 16, "1.5 eV": 22, "2 eV": 20, "3 eV": 7.5, "5 eV": 5.9}, "plasmonic_quality_−ε1/ε2_at_633_nm": 0.02, "colour_CIELAB": {"L*": 78, "a*": -4, "b*": 2, "C*": 4}, "sunlight_absorbed_by_an_opaque_piece_percent": 47, "daylight_through_a_10_nm_film_percent": 23, "width_of_hyperbolic_range_eV": 0.0, "absorption_of_a_small_sphere_in_water_um2_per_um3": {"400 to 700 nm": 17, "700 to 1350 nm": 8.1}, "mean_interband_ε2_from_800_to_2500_nm": 23}, "ground_state": {"method": "r²SCAN", "program": "dft", "energy_above_hull_meV_per_atom": 50, "magnetic_order": "none"}, "notes_on_the_results": {"notes": ["The free electrons' plasma energy is 3.69 eV (4.0 across c and 3.0 along c). The plasmon is given for light polarised across c, where the crystal conducts best. That polarisation's ε₁ first rises through zero at 1.07 eV, but with an ε₂ of 20 that is too damped to count as a plasmon. The lowest zero that is sharp, or has little loss, is the plasmon at 12.21 eV.", "Up to 8 eV, the mean ε₂ of the transitions between bands has local peaks of 23 at 1.6 eV and 9.7 at 3.4 eV. For light polarised across c, the ε₂ of the transitions between bands is already over 1 at 0.3 eV, the lowest energy that is looked at, so no onset is given. A clear window, in which it stays under 1 just above the plasmon, is looked for only where the plasmon lies under 5 eV.", "At 633 nm, by axis, ε is −2.9 + 27i across c and 4.8 + 8.0i along c. Depending on the polarisation, it reflects 60% across c and 32% along c, a contrast of 28 points.", "Between 0.5 and 5 eV, a small sphere of it in water absorbs with its most prominent peak at 2.97 eV, where its cross-section for each volume is 29 μm² per μm³ and ε is −4.2 + 9.2i for the polarisation that absorbs most. By 5 eV that cross-section has risen further, to 108. The sphere's plasmon needs ε₁ near −3.5 and a small ε₂.", "From 1.80 eV to 5.56 eV, ε₁ is negative for one polarisation and positive for another, and that is the widest of several such stretches. But to count as hyperbolic it has to be larger in size than ε₂ in both, and no such range is 0.05 eV wide. Within that stretch it comes nearest at 4.28 eV, where ε is −6.0 + 6.3i across c and 4.7 + 6.6i along c.", "The remaining notes are on the crystal's structure and ground state.", "Another structure of this formula, one built by analogy with a form of Sr₂PbGe₂, in space group Cmmm, lies 14 meV per atom below the crystal."]}, "run_times": {"this_property": ["r²SCAN single point with independent-particle optics (10 atoms, 216 k-points, 160 bands, k·p interpolation between the k-points): 1.7 min on 4 vCPUs (AMD EPYC)."]}}